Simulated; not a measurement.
{"formula": "BaW2O4(PO4)2", "space_group": "P2_1/c", "property": "electric field gradients and quadrupole couplings", "method": {"name": "r²SCAN", "program": "dft", "known_error": "In our tests on 74 crystals, 83 quadrupole couplings of various elements lay typically 10% from the measured ones, and within 25% four times in five, though small ones can be far off."}, "notes": ["The gradients are for atoms at rest. Vzz is the tensor's principal value of largest size. A coupling is the size of eQVzz/h, for the isotope's tabulated quadrupole moment Q (Stone, IAEA, INDC(NDS)-0833, 2021). A site's number counts its element's sites in the structure's order.", "Spin–orbit coupling is left out, which can move the gradients at and beside W. In our tests it moved some heavy elements' by next to nothing, and Bi's in Bi₂Se₃ by over half.", "We haven't compared a gradient at W with measurement, so the known error doesn't cover it.", "The remaining notes are on the crystal's structure and ground state.", "In a wide-gap oxide of Ti, V, Nb, Ta, Mo or W, the gap in r²SCAN is typically 0 to 15% below the measured edge of absorption, by our tests."], "values": {"sites": {"Ba": {"Vzz_1e21_V_per_m2": 9.94, "asymmetry": 0.61, "isotope": "137Ba", "quadrupole_coupling_size_MHz": 56.7, "highest_NQR_line_MHz": 30.1}, "W": {"Vzz_1e21_V_per_m2": -22.9, "asymmetry": 0.56}, "P": {"Vzz_1e21_V_per_m2": -1.85, "asymmetry": 0.61}, "O1": {"Vzz_1e21_V_per_m2": 10.2, "asymmetry": 0.15, "Vzz_axis": "at 16° to its shortest bond (to P)", "isotope": "17O", "quadrupole_coupling_size_MHz": 6.33, "highest_NQR_line_MHz": 1.89}, "O2": {"Vzz_1e21_V_per_m2": 9.32, "asymmetry": 0.37, "Vzz_axis": "towards a neighbouring P", "isotope": "17O", "quadrupole_coupling_size_MHz": 5.77, "highest_NQR_line_MHz": 1.69}, "O3": {"Vzz_1e21_V_per_m2": 5.51, "asymmetry": 0.19, "Vzz_axis": "at 81° to its shortest bond (to W)", "isotope": "17O", "quadrupole_coupling_size_MHz": 3.41, "highest_NQR_line_MHz": 1.02}, "O4": {"Vzz_1e21_V_per_m2": 9.87, "asymmetry": 0.22, "Vzz_axis": "towards a neighbouring P", "isotope": "17O", "quadrupole_coupling_size_MHz": 6.11, "highest_NQR_line_MHz": 1.82}, "O5": {"Vzz_1e21_V_per_m2": 5.11, "asymmetry": 0.12, "Vzz_axis": "at 89° to its shortest bond (to W)", "isotope": "17O", "quadrupole_coupling_size_MHz": 3.16, "highest_NQR_line_MHz": 0.945}, "O6": {"Vzz_1e21_V_per_m2": 10.7, "asymmetry": 0.31, "Vzz_axis": "at 14° to its shortest bond (to P)", "isotope": "17O", "quadrupole_coupling_size_MHz": 6.61, "highest_NQR_line_MHz": 1.95}}}, "structure": {"cell": {"a": 6.377, "b": 7.195, "c": 10.09, "beta": 94.71}, "sites": [["Ba", "2a", 0, 0, 0], ["W", "4e", 0.2678, 0.0298, 0.6739], ["P", "4e", 0.2384, 0.058, 0.3459], ["O", "4e", 0.0458, 0.5722, 0.8197], ["O", "4e", 0.2242, 0.1635, 0.4762], ["O", "4e", 0.2295, 0.686, 0.1006], ["O", "4e", 0.2471, 0.183, 0.2237], ["O", "4e", 0.3083, 0.5279, 0.3398], ["O", "4e", 0.4365, 0.567, 0.855]], "relaxed_in": "r²SCAN", "starting_structure": "a guess, made by putting other elements into another crystal's structure, and relaxing or resizing it with learned potentials"}, "ground_state": {"method": "r²SCAN", "program": "dft", "energy_above_hull_meV_per_atom": 0, "magnetic_order": "none"}, "notes_on_the_results": {"notes": ["By Löwdin's projections, O1's p orbital along the axis of Vzz holds 1.52 electrons, and the two across it 1.77 each on average; O4's p orbital along the axis of Vzz holds 1.55 electrons, and the two across it 1.78 each on average; O6's p orbital along the axis of Vzz holds 1.51 electrons, and the two across it 1.76 each on average. These counts move charge from anions to cations, so they compare only between sites with like neighbours, and to about 0.03 electron. In our tests such counts followed large changes of a gradient, but not always those of about 10%."]}, "run_times": {"this_property": ["r²SCAN single point with electric field gradients (34 atoms, 90 k-points): 17 s on 16 vCPUs (AMD EPYC).", "r²SCAN single point (34 atoms, 90 k-points): 25 s on 16 vCPUs (AMD EPYC).", "Together these used 11 vCPU-minutes."]}}